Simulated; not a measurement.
{"formula": "SrCaN4", "space_group": "C2", "property": "band gap", "method": {"name": "HSE06, without phonons or spin–orbit coupling", "program": "dft", "known_error": "We have no test on such magnets, and in our tests on 44 magnetic insulators of 3d metals HSE06 missed the measured gap by 0.7 eV on average."}, "notes": ["Whether the gap is direct is judged in the zone of the magnetic cell, which is twice as large as the crystal's primitive cell and folds its bands."], "caution": "The crystal's structure or ground state is in some doubt; see the notes after the results.", "values": {"band_gap_eV": 0.27, "gap_type": "indirect", "least_direct_gap_eV": 0.99, "sizes_of_the_largest_moments_within_atomic_spheres_μB": {"N": 0.3}}, "structure": {"cell": {"a": 6.417, "b": 4.1, "c": 6.689, "beta": 105.2}, "sites": [["Sr", "2a", 0, 0, 0], ["Ca", "2b", 0, 0.6057, 0.5], ["N", "4c", 0.1999, 0.1756, 0.6834], ["N", "4c", 0.2022, 0.4455, 0.2113]], "relaxed_in": "r²SCAN", "starting_structure": "a calculated one from the Open Quantum Materials Database"}, "ground_state": {"method": "r²SCAN", "program": "dft", "energy_above_hull_meV_per_atom": 27, "band_gap_eV": 0.0, "magnetic_order": "antiferromagnetic"}, "notes_on_the_results": {"notes": ["The remaining notes are on the crystal's structure and ground state.", "Only some starts reach its moments, and DFT often gives such a metal moments that the real one lacks, so this one's may not be real."]}, "run_times": {"this_property": ["HSE06 single point with band energies, 3 runs (12 atoms, 135 k-points, spin-polarised): from 92 s (bands at 7 k-points) to 2.5 min (bands at 10 k-points) on 16 vCPUs (AMD EPYC), summing to 6.2 min."]}}